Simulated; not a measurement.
{"formula": "Li4Ba3As4", "space_group": "Immm", "property": "electric field gradients and quadrupole couplings", "method": {"name": "r²SCAN", "program": "dft", "known_error": "In our tests on 74 crystals, 83 quadrupole couplings of various elements lay typically 10% from the measured ones, and within 25% four times in five, though small ones can be far off."}, "notes": ["The gradients are for atoms at rest. Vzz is the tensor's principal value of largest size. A coupling is the size of eQVzz/h, for the isotope's tabulated quadrupole moment Q (Stone, IAEA, INDC(NDS)-0833, 2021). A site's number counts its element's sites in the structure's order."], "caution": "The crystal's structure or ground state is in some doubt; see the notes after the results.", "values": {"sites": {"Li": {"Vzz_1e21_V_per_m2": 0.083, "asymmetry": 0.21, "isotope": "7Li", "quadrupole_coupling_size_MHz": 0.08, "highest_NQR_line_MHz": 0.041}, "Ba1": {"Vzz_1e21_V_per_m2": 8.87, "asymmetry": 0.71, "isotope": "137Ba", "quadrupole_coupling_size_MHz": 50.6, "highest_NQR_line_MHz": 27.3}, "Ba2": {"Vzz_1e21_V_per_m2": 7.42, "asymmetry": 0.47, "isotope": "137Ba", "quadrupole_coupling_size_MHz": 42.4, "highest_NQR_line_MHz": 21.9}, "As1": {"Vzz_1e21_V_per_m2": 29.4, "asymmetry": 0.27, "Vzz_axis": "along b (towards a neighbouring As)", "isotope": "75As", "quadrupole_coupling_size_MHz": 221, "highest_NQR_line_MHz": 112}, "As2": {"Vzz_1e21_V_per_m2": -4.82, "asymmetry": 0.48, "Vzz_axis": "along c", "isotope": "75As", "quadrupole_coupling_size_MHz": 36.3, "highest_NQR_line_MHz": 18.8}}}, "structure": {"cell": {"a": 4.717, "b": 7.209, "c": 15.751}, "sites": [["Li", "8l", 0, 0.3051, 0.3216], ["Ba", "2a", 0, 0, 0], ["Ba", "4j", 0.5, 0, 0.3689], ["As", "4h", 0, 0.1724, 0.5], ["As", "4i", 0, 0, 0.2127]], "relaxed_in": "r²SCAN", "starting_structure": "a measured one from the Crystallography Open Database"}, "ground_state": {"method": "r²SCAN", "program": "dft", "energy_above_hull_meV_per_atom": 0, "magnetic_order": "none"}, "notes_on_the_results": {"notes": ["By Löwdin's projections, As1's p orbital along the axis of Vzz holds 0.96 electrons, and the two across it 1.45 each on average; As2's p orbital along the axis of Vzz holds 1.48 electrons, and the two across it 1.48 each on average. These counts move charge from anions to cations, so they compare only between sites with like neighbours, and to about 0.03 electron. In our tests such counts followed large changes of a gradient, but not always those of about 10%.", "The remaining notes are on the crystal's structure and ground state.", "In r²SCAN, a gap as narrow as this crystal's is often half the real one, or less."]}, "run_times": {"this_property": ["r²SCAN single point with electric field gradients (11 atoms, 135 k-points): 12 s on 4 vCPUs (AMD EPYC).", "r²SCAN single point (11 atoms, 135 k-points): 13 s on 4 vCPUs (AMD EPYC).", "Together these used 1.7 vCPU-minutes."]}}